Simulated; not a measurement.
{"formula": "BN", "space_group": "P6_3/mmc", "property": "point defect", "of": {"defect": "Ru on B's site"}, "method": {"name": "r²SCAN+rVV10 supercell at one k-point, searched from several starting structures in PBEsol, corrected for its size, and set against HSE06's band edges, with the energies of the states that are stable or nearly so from a larger supercell of 200 atoms", "program": "VASP 6.6.1, with our DFT code for the band edges and the permittivity, and pydefect 0.10.1 for the correction", "known_error": "Twenty-nine levels of Ti to Cu, nearly all in tetrahedral semiconductors, were 0.2 eV from measured ones on average, but both in gaps of over 3.5 eV were 0.8 too high; formation energies were 0.5 eV off for Schottky and Frenkel pairs, nearly all in halides, and a like calculation of neutral oxygen vacancies was 0.8 eV off; those tests had no larger supercell and no 4d or 5d guest."}, "notes": ["Charges from +3 to −3 were calculated, in a supercell of 96 atoms whose images lie 9.9 Å apart. There, at one mean-value k-point, away from Γ, VASP relaxed 21 defect structures with PBEsol, and then, with r²SCAN+rVV10, the best at each charge that the defect held. A relaxation stops, often at its first step in the second functional, once it is predicted to gain under 4 meV more in the first or 8 meV in the second, and that gain is counted. One that runs out of steps may have up to 50 meV left. The size correction (after Kumagai and Oba) uses a static permittivity of 3.2 to 6.3 by axis.", "The remaining notes are on the crystal's structure and ground state.", "The gap in r²SCAN+rVV10 is typically 20 to 30% too narrow, by our tests."], "caution": "Some of these results are doubtful; see the notes after them.", "structure": {"cell": {"a": 2.501, "c": 6.526}, "sites": [["B", "2c", "1/3", "2/3", 0.25], ["N", "2d", "1/3", "2/3", 0.75]], "relaxed_in": "r²SCAN+rVV10", "starting_structure": "a measured one from the Crystallography Open Database"}, "values": {"host_band_gap_eV": 5.52, "stable_charges": null, "transition_levels": [{"charges": "+2/+1", "above_valence_band_eV": null, "below_conduction_band_eV": null}, {"charges": "+1/0", "above_valence_band_eV": 2.0, "below_conduction_band_eV": 3.52}, {"charges": "0/-1", "above_valence_band_eV": 3.3, "below_conduction_band_eV": 2.22}, {"charges": "-1/-2", "above_valence_band_eV": 5.11, "below_conduction_band_eV": 0.41}, {"charges": "-2/-3", "above_valence_band_eV": 5.49, "below_conduction_band_eV": 0.03}], "formation_energy_with_fermi_level_at_valence_band_top_eV": {"+2": null, "+1": 3.99, "0": 6.0, "-1": 9.3, "-2": 14.41, "-3": 19.91}, "formation_energy_with_fermi_level_in_mid_gap_eV": 6.0, "growth_for_these_energies": {"favours_the_defect": "most", "chemical_potentials_from_elements_at_0_K_eV": {"Ru": 0.0, "B": -1.79}, "in_equilibrium_with": ["N₂ gas at 1000 K and 1 bar", "elemental Ru"]}, "unpaired_electrons": {"+2": 1, "+1": 0, "0": 1, "-1": 0, "-2": 1, "-3": 0}}, "ground_state": {"method": "r²SCAN+rVV10", "program": "our DFT code", "energy_above_hull_meV_per_atom": 0, "magnetic_order": "none"}, "notes_on_the_results": {"notes": ["Aligned by the mean electrostatic potential, HSE06's valence-band top lies 0.54 eV below r²SCAN+rVV10's, and its conduction-band bottom 0.23 eV above r²SCAN+rVV10's, whose gap is 4.76 eV with the supercell's settings. Unless it is said below, a deep level stays put while those edges move, so its depth changes by that edge's shift.", "With r²SCAN+rVV10, VASP also relaxed the states that are stable or nearly so in a larger supercell, of 200 atoms whose images lie 12.5 Å apart, and corrected them likewise. That changed their energies by −0.08 eV at +2, −0.01 eV at +1, +0.02 eV at 0, +0.12 eV at −1, −0.09 eV at −2 and −0.16 eV at −3. Left free in that cell, the defect and its images dragged whole layers along, by 0.2 Å at a charge of 0, 0.3 Å at a charge of −1 and 0.1 Å at a charge of −3, as one defect in a large crystal couldn't. So those changes are from a second relaxation, with the mean position of each layer's distant atoms held in its plane, which ended 0.04, 0.15 and 0.06 eV higher. In a large crystal the layers' shear near the defect might regain part of that. In the first supercell the layers slid too, at a charge of 0 and −1, so the change there includes undoing that, and any structure that is described for such a charge has that slide. The results include those changes, while the structures, the relaxation that follows a capture and the energy of any state that wasn't run there are the first cell's. Counting from the valence-band top, the first cell alone gave (+2/+1) at 0.04 eV; (+1/0) at 1.98 eV; (0/−1) at 3.20 eV; (−1/−2) at 5.31 eV. Not all of that is settled. A still larger cell might move (−1/−2) by up to as much again, either way.", "At a charge of −1, it has 4 N at 1.97 to 2.33 Å and 1 B at 2.13 Å, where B had 3 N at 1.44 Å, and lies 1.5 Å off the site. At a charge of −2, with one unpaired electron and 59% of the atoms' spin on one Ru, it has 4 N at 1.98 to 2.30 Å and 3 B at 2.22 to 2.40 Å, where B had 3 N at 1.44 Å and 2 B at 2.50 Å, and lies 1.1 Å off the site, and one N atom has moved 0.9 Å off its site. At a charge of 0, with one unpaired electron and 80% of the atoms' spin on one Ru, it has 4 N at 1.91 to 2.28 Å, where B had 3 N at 1.44 Å, and lies 1.3 Å off the site. At a charge of +1, it has 4 N at 1.88 to 2.15 Å, where B had 3 N at 1.44 Å, and lies 1.2 Å off the site. At a charge of −3, it has 4 N at 2.02 to 2.24 Å and 3 B at 2.16 to 2.29 Å, where B had 3 N at 1.44 Å, and lies 1.0 Å off the site, and one N atom has moved 1.0 Å off its site.", "No figures are given for its capture of a hole at a charge of −1, since one of its two states has another structure in the larger supercell, but the atoms' relaxation between them was calculated only in the smaller one.", "Where Ru has a partly filled d or f shell, its levels are less sure, since r²SCAN misplaces such a shell. That near the conduction-band bottom, and at so high a charge, (−2/−3) may not lie in the gap at all, given the error of the correction for the cell's size.", "This method gives each carrier all of its band edge's move from r²SCAN to HSE06, or none of it, though a carrier may really take a part. Carriers that several atoms near the defect share, or that spread widely only in the larger supercell, are given none, which may leave the calculated state too low at a charge of +3 and +2. So the energy at a charge of +3 or +2 turns on that, and isn't settled. That leaves the list of stable charges and the level (+2/+1) unsettled.", "These numbers aren't settled, and are only for information. The charges that came out stable are +2, +1, 0, −1, −2 and −3. With the Fermi level at the valence-band top, the formation energy came out at 4.98 eV at a charge of +3 and 3.88 eV at +2. Counted from the valence-band top, the runs put the level (+2/+1) at 0.12 eV.", "N₂ is taken as no richer than at 1000 K and 1 bar, and all else is at 0 K. The supercell's shape and volume were held, and the strain around this Ru reaches its images, so the formation energies may be too high or too low.", "The size correction reaches 2.7 eV in the first supercell, so the energy at a charge of +2 and −3 is less sure. The level (−2/−3) lies inside r²SCAN's own conduction band, and would leave the gap if it moved with that edge to HSE06's. Its structure at a charge of +2 isn't described here, and may differ by bonds that are broken or made. Each charge's spin was chosen at a k-point that splits degenerate levels, and in PBEsol unless another came close there, so a higher one may be the true one. Only the nearest neighbours are listed, so longer bonds may be left out. HSE06 often makes so wide a gap too narrow, by a few tenths of an eV or, in the widest, by over 2 eV, so levels may lie further from one edge or both than is given, and one just inside the true gap may be missed. The edges' error also passes into the formation energies of charged states, and of those with a shallow or localised carrier."]}, "run_times": {"this_property": ["Our DFT code, r²SCAN single point, 2 runs (4 atoms): 3 s (324 k-points) and 7 s (1,350 k-points) on 4 vCPUs.", "Our DFT code, r²SCAN single point with band energies, 4 runs (4 atoms): from 2 s (720 k-points, bands at 4 k-points) to 4 s (324 k-points, bands at 140 k-points) on 4 vCPUs, summing to 12 s.", "Our DFT code, HSE06 single point with band energies (4 atoms, 192 k-points, bands at 6 k-points): 12 s on 16 vCPUs (AMD EPYC).", "Our DFT code, r²SCAN DFPT Γ-point phonons, permittivity and Born charges with their ground state (4 atoms, 324 k-points, further k-points of its own for the field's response): 8 s on 4 vCPUs (Intel Xeon 6975P-C).", "pydefect, finite-size charge corrections, 33 runs: 2 to 5 s each on 4 vCPUs (AMD EPYC), summing to 80 s.", "Its runs, timed or not, include those on the perfect crystal, and any on an element, but not those behind its hull of competing phases."]}}